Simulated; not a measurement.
{"formula": "ZrNb2AlB8", "space_group": "P6/mmm", "property": "electric field gradients and quadrupole couplings", "method": {"name": "r²SCAN", "program": "dft", "known_error": "In our tests on 74 crystals, 83 quadrupole couplings of various elements lay typically 10% from the measured ones, and within 25% four times in five, though small ones can be far off."}, "notes": ["The gradients are for atoms at rest. Vzz is the tensor's principal value of largest size. A coupling is the size of eQVzz/h, for the isotope's tabulated quadrupole moment Q (Stone, IAEA, INDC(NDS)-0833, 2021). A site's number counts its element's sites in the structure's order."], "caution": "Some of these results are doubtful; see the notes after them.", "values": {"sites": {"Zr": {"Vzz_1e21_V_per_m2": 4.45, "asymmetry": 0.0, "isotope": "91Zr", "quadrupole_coupling_size_MHz": 18.9, "highest_NQR_line_MHz": 5.68}, "Nb": {"Vzz_1e21_V_per_m2": 3.16, "asymmetry": 0.0, "isotope": "93Nb", "quadrupole_coupling_size_MHz": 24.5, "highest_NQR_line_MHz": 4.08}, "Al": {"Vzz_1e21_V_per_m2": 0.84, "asymmetry": 0.0, "Vzz_axis": "along c", "isotope": "27Al", "quadrupole_coupling_size_MHz": 2.98, "highest_NQR_line_MHz": 0.894}, "B1": {"Vzz_1e21_V_per_m2": 0.19, "asymmetry": 0.0, "isotope": "11B", "quadrupole_coupling_size_MHz": 0.189, "highest_NQR_line_MHz": 0.094}, "B2": {"Vzz_1e21_V_per_m2": 0.55, "asymmetry": 0.0, "isotope": "11B", "quadrupole_coupling_size_MHz": 0.544, "highest_NQR_line_MHz": 0.272}}}, "structure": {"cell": {"a": 3.061, "c": 13.798}, "sites": [["Zr", "1a", 0, 0, 0], ["Nb", "2e", 0, 0, 0.252], ["Al", "1b", 0, 0, 0.5], ["B", "4h", "1/3", "2/3", 0.1313], ["B", "4h", "1/3", "2/3", 0.3824]], "relaxed_in": "r²SCAN", "starting_structure": "a calculated one, made by putting other elements into a structure from the Materials Project or the Crystallography Open Database and relaxing it with the learned potential PET-OMat"}, "ground_state": {"method": "r²SCAN", "program": "dft", "energy_above_hull_meV_per_atom": 39, "magnetic_order": "none"}, "notes_on_the_results": {"notes": ["By Löwdin's projections, Al's p orbital along the axis of Vzz holds 0.41 electrons, and the two across it 0.49 each on average. These counts move charge from anions to cations, so they compare only between sites with like neighbours, and to about 0.03 electron. In our tests an imbalance of under 0.2 electron followed the gradient poorly.", "At Zr, Nb, B1 and B2, a coarser mesh of k-points may change the gradient by up to a quarter, or by 0.04 × 10²¹ V/m² where it is small."]}, "run_times": {"this_property": ["r²SCAN single point with electric field gradients (12 atoms, 2,205 k-points): 6 s on 16 vCPUs (AMD EPYC).", "r²SCAN single point with electric field gradients (12 atoms, 1,024 k-points): 12 s on 4 vCPUs (AMD EPYC).", "r²SCAN single point (12 atoms, 1,024 k-points): 13 s on 4 vCPUs (AMD EPYC).", "Together these used 3.3 vCPU-minutes."]}}